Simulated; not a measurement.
{"formula": "Sc4Ni2PdZn", "space_group": "R-3m", "property": "orbital make-up of the electronic states", "method": {"name": "r²SCAN, with Löwdin's projections of the states", "program": "our DFT code", "known_error": "In our tests on 61 crystals, our DFT code and VASP agreed within 0.05 eV on a centre and 1 point on a share nine times in ten, but another choice of orbitals often changes a share by 10 to 60% of itself, and typically moves a centre by 0.1 eV, or by 0.3 for an early metal's d and 0.7 for a metal's p."}, "notes": ["Our DFT code projects the states on free atoms' orbitals, made orthogonal by Löwdin's method, and our own script averages over energy, so counts and shares are approximate.", "A shell's centre is the mean energy of the middle 80% of its filled states, over all its element's atoms, and its marks are the means around their 10% and 90% points. Its count includes its share of the bonds, so a formally empty shell has one too.", "In our tests against measurement (in arXiv:1505.05245 and arXiv:2007.11150), r²SCAN put the d states of Zn and Cd 1.6 to 3.2 eV too high.", "Energies are from the Fermi level, and states are counted down to −12 eV, or −17 for Sc 3d and Zn 3d. A shell may have gaps between its marks, so its centre is a mean and needn't be a level. Weight in a distant band can pull a mark far out, and the centre too.", "Densities of states are of both spins, and are converged to about 5%, except beside narrow peaks and in dips. Those at the Fermi level are averaged over about 0.1 eV, so beside a steep edge they take in its tail.", "The rest of the states lies in shells that aren't named, such as most elements' outer s, or in no orbital, as between the atoms. Most metals' empty p shells aren't projected on, so their neighbours' counts and shares take in part of that weight.", "The d shell of Sc is wide enough to take in part of the neighbours' states, so its weight in the filled states and at the Fermi level can be too high."], "structure": {"cell": {"a": 4.57, "c": 22.386}, "sites": [["Sc", "6c", 0, 0, 0.1245], ["Sc", "6c", 0, 0, 0.3745], ["Ni", "6c", 0, 0, 0.248], ["Pd", "3a", 0, 0, 0], ["Zn", "3b", 0, 0, 0.5]], "relaxed_in": "r²SCAN", "starting_structure": "a calculated one from the Alexandria database"}, "values": {"filled_shells": {"Sc 3d": {"electrons_per_atom": 1.9, "centre_eV": -2.07, "lower_mark_eV": -4.3, "upper_mark_eV": -0.3}, "Ni 3d": {"electrons_per_atom": 8.9, "centre_eV": -1.95, "lower_mark_eV": -2.5, "upper_mark_eV": -1.2}, "Pd 4d": {"electrons_per_atom": 9.3, "centre_eV": -3.96, "lower_mark_eV": -4.5, "upper_mark_eV": -2.8}, "Zn 3d": {"electrons_per_atom": 9.9, "centre_eV": -7.45, "lower_mark_eV": -7.5, "upper_mark_eV": -7.4}}, "states_at_the_fermi_level_per_eV_per_atom": 0.74, "mean_states_per_eV_per_atom_in_ranges_from_the_fermi_level": {"−1.5 to 0 eV": 0.58, "−0.3 to 0 eV": 0.65, "0 to 0.3 eV": 0.69, "0 to 1.5 eV": 0.9}, "shares_at_the_fermi_level_percent": {"Sc 3d": 47, "Ni 3d": 20, "Pd 4d": 4, "the rest": 28}, "states_at_the_fermi_level_per_eV_per_atom_of_its_element": {"Sc 3d": 0.69, "Ni 3d": 0.6, "Pd 4d": 0.24, "Zn 3d": 0.013}}, "ground_state": {"method": "r²SCAN", "program": "our DFT code", "energy_above_hull_meV_per_atom": 26, "magnetic_order": "none"}, "notes_on_the_results": {"notes": ["Within 1.5 eV of the Fermi level the density of states, per eV and atom and averaged over about 0.1 eV, is highest (1.53) at +1.05 eV. It stays above half of that from +0.48 to +1.23 eV. Within 1.5 eV of the Fermi level it is lowest (0.38) at −1.25 eV."]}, "run_times": {"this_property": ["Our DFT code, r²SCAN single point with density of states (8 atoms, 9×9×9 k-mesh, 17×17×17 k-mesh for the density of states): 34 s on 16 vCPUs (AMD EPYC)."]}}